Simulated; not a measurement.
{"formula": "TaFe4Al", "space_group": "F-43m", "property": "plasma frequency and Fermi velocity", "method": {"name": "r²SCAN", "program": "The DFT code and BoltzTraP2 26.3.1", "known_error": "In our tests on 28 metals, its plasma frequencies missed the measured ones by 13% in the median and were mostly too high, most of all in the magnets Fe and FeSn, at 1.7 and 2.6 times the measured."}, "notes": ["BoltzTraP2 interpolated the bands from 220 irreducible k-points. The sums over the Fermi surface are at 300 K, without spin–orbit coupling. The plasma frequency is Drude's, unscreened. All electrons are taken to have one mean free path λ, which isn't calculated. Correlations that make electrons heavier are left out.", "These are the figures of the magnetic order that is given, and can change much with that order.", "The remaining notes are on the crystal's structure and ground state.", "r²SCAN puts the magnetic metals Cr, Fe and Co too low in energy beside many of their compounds, so one that has been made can seem unstable, most of all where that element is among its competing phases.", "The magnetic orders were compared without spin–orbit coupling, which is strong on Ta, and can change which is lowest.", "r²SCAN can give a metal moments that are too large, or that the real one lacks, and can choose the wrong order."], "structure": {"cell": {"a": 6.76}, "sites": [["Ta", "4a", 0, 0, 0], ["Fe", "16e", 0.6246, 0.6246, 0.6246], ["Al", "4c", 0.25, 0.25, 0.25]], "relaxed_in": "r²SCAN", "starting_structure": "a calculated one from the Alexandria database"}, "values": {"plasma_frequency_eV": 3.26, "rms_fermi_velocity_1e5_m_per_s": 3.15, "resistivity_times_mean_free_path_1e-16_ohm_m2": 15.9, "spin_polarisation_of_current_percent": 7}, "ground_state": {"method": "r²SCAN", "program": "dft", "energy_above_hull_meV_per_atom": 47, "magnetic_order": "ferrimagnetic"}, "notes_on_the_results": {"notes": ["The mean plasma frequency is 2.38 eV for the majority spin and 2.22 eV for the minority spin, which add in squares. In these sums the two spins have 0.31 and 0.22 states per eV and atom, with root-mean-square velocities of 3.02 and 3.32 × 10⁵ m/s. With one relaxation time, the current's spin polarisation is 7%, in favour of the majority spin."]}, "run_times": {"this_property": ["r²SCAN single point with band energies, 2 runs (6 atoms, 11×11×11 k-mesh, spin-polarised): 21 s (bands at 45 k-points) and 27 s (bands at 104 k-points) on 4 vCPUs (AMD EPYC).", "r²SCAN single point with band energies, 3 runs (6 atoms, 11×11×11 k-mesh, spin-polarised): from 15 s (bands at 220 k-points) to 23 s (bands at 320 k-points) on 16 vCPUs, summing to 55 s.", "BoltzTraP2, band interpolation and Boltzmann transport, 3 runs (6 atoms): from 7 s (8 bands, 45 irreducible k-points) to 9 s (8 bands, 220 irreducible k-points) on 4 vCPUs (AMD EPYC), summing to 24 s.", "Together these used 19 vCPU-minutes."]}}